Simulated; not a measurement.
{"formula": "Fe2Rh3Pd", "space_group": "P4/mmm", "property": "plasma frequency and Fermi velocity", "method": {"name": "r²SCAN", "program": "The DFT code and BoltzTraP2 26.3.1", "known_error": "In our tests on 28 metals, its plasma frequencies missed the measured ones by 13% in the median and were mostly too high, most of all in the magnets Fe and FeSn, at 1.7 and 2.6 times the measured."}, "notes": ["BoltzTraP2 interpolated the bands from 234 irreducible k-points. The sums over the Fermi surface are at 300 K, without spin–orbit coupling. The plasma frequency is Drude's, unscreened. All electrons are taken to have one mean free path λ, which isn't calculated. Correlations that make electrons heavier are left out.", "These are the figures of the magnetic order that is given, and can change much with that order.", "The remaining notes are on the crystal's structure and ground state.", "r²SCAN puts the magnetic metals Cr, Fe and Co too low in energy beside many of their compounds, so one that has been made can seem unstable, most of all where that element is among its competing phases.", "r²SCAN can give a metal moments that are too large, or that the real one lacks, and can choose the wrong order."], "caution": "The crystal's structure or ground state is in some doubt; see the notes after the results.", "structure": {"cell": {"a": 2.948, "c": 9.608}, "sites": [["Fe", "2g", 0, 0, 0.1607], ["Rh", "1c", 0.5, 0.5, 0], ["Rh", "2h", 0.5, 0.5, 0.3074], ["Pd", "1b", 0, 0, 0.5]], "relaxed_in": "r²SCAN", "starting_structure": "a calculated one from the Alexandria database"}, "values": {"plasma_frequency_eV": 5.27, "rms_fermi_velocity_1e5_m_per_s": 5.72, "resistivity_times_mean_free_path_1e-16_ohm_m2": 12.2, "lowest_plasma_frequency_eV": 4.02, "highest_plasma_frequency_eV": 5.79, "resistivity_times_mean_free_path_along_best_axis_1e-16_ohm_m2": 9.81, "resistivity_times_mean_free_path_along_worst_axis_1e-16_ohm_m2": 23.6, "spin_polarisation_of_current_percent": 39}, "ground_state": {"method": "r²SCAN", "program": "dft", "energy_above_hull_meV_per_atom": 42, "magnetic_order": "ferromagnetic"}, "notes_on_the_results": {"notes": ["The plasma frequency is 5.79 eV in the ab plane and 4.02 along c, with a root mean square of 5.27.", "The resistivity times λ is 9.81 × 10⁻¹⁶ Ω m² in the ab plane and 23.6 along c, with a harmonic mean of 12.2.", "The mean plasma frequency is 4.39 eV for the majority spin and 2.90 eV for the minority spin, which add in squares. In these sums the two spins have 0.11 and 0.34 states per eV and atom, with root-mean-square velocities of 9.79 and 3.61 × 10⁵ m/s. With one relaxation time, the current's spin polarisation is 39%, in favour of the majority spin.", "The remaining notes are on the crystal's structure and ground state.", "The ground state leaves out spin–orbit coupling, which is strong on Rh, and can change or remove the moments, and with them the order and any gap."]}, "run_times": {"this_property": ["r²SCAN single point with band energies (6 atoms, 1,152 k-points, bands at 98 k-points, spin-polarised): 32 s on 4 vCPUs (Intel Xeon).", "r²SCAN single point with band energies, 2 runs (6 atoms, 1,152 k-points, spin-polarised): 20 s (bands at 234 k-points) and 20 s (bands at 320 k-points) on 16 vCPUs (Intel Xeon).", "BoltzTraP2, band interpolation and Boltzmann transport, 2 runs (6 atoms, 16 bands): 34 s (234 irreducible k-points) and 35 s (98 irreducible k-points) on 4 vCPUs (Intel Xeon).", "Together these used 17 vCPU-minutes."]}}